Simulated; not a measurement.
{"formula": "Sb3Br2F16", "space_group": "C2/c", "property": "electric field gradients and quadrupole couplings", "method": {"name": "r²SCAN+rVV10", "program": "dft", "known_error": "In our tests on 74 crystals, none a known magnet or with a U, 83 quadrupole couplings lay typically 10% from the measured ones, but small ones can be far off, and in four salts with nearly degenerate d orbitals Fe's Mössbauer splittings were mostly 1.6 to 3 times too large."}, "notes": ["The gradients are for atoms at rest. Vzz is the tensor's principal value of largest size. A coupling is the size of eQVzz/h, for the isotope's tabulated quadrupole moment Q (Stone, IAEA, INDC(NDS)-0833, 2021). A site's number counts its element's sites in the structure's order.", "Spin–orbit coupling is left out, which can move the gradients at and beside Sb. In our tests it moved some heavy elements' by next to nothing, and Bi's in Bi₂Se₃ by over half.", "The gradients are those of the magnetic state, whose order, uneven filling of the orbitals or slight distortion can give a site a gradient or an asymmetry that the structure's symmetry forbids. Where it makes a site's atoms differ, the largest is given. An NQR line leaves out the hyperfine field of that order, which would split it.", "The remaining notes are on the crystal's structure and ground state.", "r²SCAN+rVV10 can choose the wrong magnetic order, or give one to a crystal that really has none."], "caution": "Some of these results are doubtful; see the notes after them.", "values": {"sites": {"Sb1": {"Vzz_1e21_V_per_m2": 27.1, "asymmetry": 0.05, "isotope": "121Sb", "quadrupole_coupling_size_MHz": 356, "highest_NQR_line_MHz": 107}, "Sb2": {"Vzz_1e21_V_per_m2": 13.0, "asymmetry": 0.29, "isotope": "121Sb", "quadrupole_coupling_size_MHz": 171, "highest_NQR_line_MHz": 50.6}, "Br": {"Vzz_1e21_V_per_m2": -87.3, "asymmetry": 0.94, "Vzz_axis": "at 90° to its shortest bond (to Br)", "isotope": "79Br", "quadrupole_coupling_size_MHz": 652, "highest_NQR_line_MHz": 371}, "F1": {"Vzz_1e21_V_per_m2": 16.8, "asymmetry": 0.07}, "F2": {"Vzz_1e21_V_per_m2": 17.6, "asymmetry": 0.08}, "F3": {"Vzz_1e21_V_per_m2": 16.5, "asymmetry": 0.04}, "F4": {"Vzz_1e21_V_per_m2": 17.8, "asymmetry": 0.14}, "F5": {"Vzz_1e21_V_per_m2": 16.5, "asymmetry": 0.24}, "F6": {"Vzz_1e21_V_per_m2": 16.8, "asymmetry": 0.05}, "F7": {"Vzz_1e21_V_per_m2": 17.7, "asymmetry": 0.11}, "F8": {"Vzz_1e21_V_per_m2": 16.1, "asymmetry": 0.05}}}, "structure": {"cell": {"a": 12.472, "b": 7.549, "c": 14.276, "beta": 92.04}, "sites": [["Sb", "4c", 0.25, 0.25, 0], ["Sb", "8f", 0.1208, 0.3544, 0.6245], ["Br", "8f", 0.0666, 0.1643, 0.303], ["F", "8f", -0.0118, 0.4654, 0.6405], ["F", "8f", 0.0627, 0.2311, 0.5215], ["F", "8f", 0.1013, 0.1774, 0.7128], ["F", "8f", 0.1496, 0.148, 0.9166], ["F", "8f", 0.1473, 0.4458, 0.0254], ["F", "8f", 0.1852, 0.4837, 0.2086], ["F", "8f", 0.1941, 0.119, 0.0974], ["F", "8f", 0.2407, 0.224, 0.4052]], "relaxed_in": "r²SCAN+rVV10", "starting_structure": "a measured one from the Crystallography Open Database"}, "ground_state": {"method": "r²SCAN+rVV10", "program": "dft", "energy_above_hull_meV_per_atom": 2, "magnetic_order": "ferromagnetic", "kind_of_order_is_decided_in_this_method": false}, "notes_on_the_results": {"notes": ["By Löwdin's projections, Br's p orbital along the axis of Vzz holds 1.98 electrons, and the two across it 1.28 each on average. These counts move charge from anions to cations, so they compare only between sites with like neighbours, and to about 0.03 electron. In our tests such counts followed large changes of a gradient, but not always those of about 10%.", "Where the asymmetry is near 1, Vzz's sign and axis say little.", "The remaining notes are on the crystal's structure and ground state.", "The crystal's relaxation moved far from the starting structure.", "Its volume ends 10% smaller and its cell's a ends 8% shorter than in the measured structure from which it began. The calculation leaves out thermal and zero-point expansion.", "The magnetic order is undecided, since the lowest states are too close to rank with confidence.", "In r²SCAN+rVV10, a gap as narrow as this crystal's is often half the real one, or less."]}, "run_times": {"this_property": ["r²SCAN+rVV10 single point with electric field gradients (42 atoms, 60 k-points, spin-polarised): 94 s on 16 vCPUs (Intel Xeon).", "r²SCAN+rVV10 single point (42 atoms, 60 k-points, spin-polarised): 97 s on 16 vCPUs (Intel Xeon).", "Together these used 51 vCPU-minutes."]}}